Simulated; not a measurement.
{"fragment": "CHCHCCHCH", "formula": "C5H4", "face": "PtSi(011)", "about": "Part of a network of reactions for the thermal atomic layer deposition of PtSi on itself. The slab was cut from the crystal at rev-vdW-DF2's lattice (a = 5.657, b = 3.626, c = 5.967 Å), and is 8.2 Å thick, with its lowest 50% of atoms held and Si outermost. In rev-vdW-DF2 it had the lowest surface energy of 37 endings of 9 low-index faces that aren't polar, each in its smallest cell, at chemical potentials midway between those of the film's equilibria with its two neighbouring solids. In rev-vdW-DF2's tests of this slab with Cl, CO and an adatom, a finer k-mesh than the energies' moved an energy of adsorption by up to 0.02 eV (1.4%), and more held layers by 0.11 eV (9.7%), where the percentages are of those energies' mean size.", "method": "Plane-wave PAW DFT. rev-vdW-DF2 made the structures and vibrations, from starts that learned potentials proposed, and r²SCAN+rVV10, optB88-vdW and RPBE are single points on those structures. optB88-vdW is close kin to rev-vdW-DF2, so their agreement shows little, and RPBE has no dispersion, so it binds large fragments too weakly. A star marks what is adsorbed. Each fragment is alone in its cell on a clean face, where a film that grows is crowded and rough. Energies are electronic, with no zero-point energy unless they say so. The slab is Pt48Si48, with its lowest 48 atoms held, in a cell of 1.58 nm² by 25 Å, with a dipole correction. Its k-mesh is 2×2 shifted for structures and 2×2 shifted for energies, which are extrapolated from a Gaussian smearing of 0.2 eV. Each energy had a search for lower electronic states. rev-vdW-DF2's also tested for a magnet, and the other methods have spin only where it found one. Free molecules and solids were relaxed in rev-vdW-DF2 too, in cells and meshes of their own, and each method has one cutoff for them and the slab. Atoms count as bonded within 1.22 times the sum of their covalent radii plus 0.1 Å, and hollows of different stacking aren't told apart. Wavenumbers are with the slab held still, so by the reduced mass the stretch of a bond to one of its atoms is too low, by up to about half where that atom is much the lighter.", "search": "The learned potential PET-MAD relaxed 112 starts, which were made by docking it at random sites. It then tried 96 changes to the lowest. Another learned potential relaxed 144 more starts. DFT relaxed 2 of the proposed structures.", "known_errors": ["Against 9 binding energies of H, O and small molecules on Ru, Rh and Ir, derived from measurements, the mean absolute error was 0.33 eV (29% of the mean size) in rev-vdW-DF2, 0.49 (43%) in r²SCAN+rVV10, 0.33 (29%) in optB88-vdW and 0.29 (25%) in RPBE. In rev-vdW-DF2, all of them were too strong. RPBE's error is mostly that of NH₃ and two alkanes, which it binds too weakly or not at all. In rev-vdW-DF2, 7 differences between them of over 0.2 eV (0.61 on average) were 25% off, and 100% had the right sign. So rev-vdW-DF2 missed our pass mark (0.2 eV and 25%, with differences under 50% off and 85% right in sign). Trends between faces are barely tested. No measured case had a halogen, a precursor or a large ligand, or was on Mo or a compound.", "A random 75 early fragments were searched again, about three times as hard and from another seed. In rev-vdW-DF2 that found a state over 0.1 eV lower (3% of a mean formation energy) in 6 of them, by at most 0.8 eV. The larger ones among them had had about 50 to 65 starts on PET-MAD, where later ones have 112."], "first_starts_that_became_something_else_on_PET-MAD": {"cyclo[C(CHCH)CHCH]*": 12, "cyclo[CCHCHCHCH]*": 4, "[CH][CH]1[C]2[CH][CH]21*": 1, "CHCHCCCH* + H*": 1}, "formation_energy_eV": {"reaction": "5 CH4(g) → CHCHCCHCH* + 8 H2(g)", "rev-vdW-DF2": 5.72, "r²SCAN+rVV10": 6.17, "optB88-vdW": 5.67, "RPBE": 6.98, "range": "1.31 eV, 21% of their mean size (0.50 eV without RPBE)", "signs": "agree"}, "in_rev-vdW-DF2": {"bonded": "C to 1 Si (×2); C to 1 Pt and 1 Si", "bonds_to_the_slab_Å": {"C1–Si(s)": [1.89], "C5–Si(s)": [1.83], "C8–Si(s)": [1.91], "C8–Pt(s)": [2.37]}, "own_bonds_Å": {"C1–H2": 1.1, "C1–C3": 1.38, "C3–H4": 1.1, "C3–C5": 1.46, "C5–C6": 1.38, "C6–H7": 1.1, "C6–C8": 1.47, "C8–H9": 1.1}, "bader_charge_e": -2.02, "bader_charges_e": {"C1": -0.73, "H2": 0.04, "C3": 0.0, "H4": 0.03, "C5": -0.7, "C6": -0.0, "H7": 0.04, "C8": -0.74, "H9": 0.05}, "work_function_eV": {"clean": 5.07, "with_it": 4.65}, "d_band_centre_of_the_bonded_atoms_when_clean_eV": -3.52, "largest_move_of_a_slab_atom_Å": 0.28, "poses_and_their_eV_above_it_on_the_structures_mesh": [["C to 1 Si (×2); C to 1 Pt and 1 Si", 0.0], ["C to 1 Si (×3)", 0.02]], "structure_Å": "C1 0.00 0.00 1.81; H2 0.14 0.76 2.58; C3 -0.44 -1.22 2.28; H4 -0.57 -1.29 3.37; C5 -0.76 -2.45 1.56; C6 -1.29 -3.60 2.09; H7 -1.45 -3.67 3.18; C8 -1.69 -4.80 1.34; H9 -1.55 -5.74 1.90; Si(s) 0.47 0.54 0.06; Si(s) -0.68 -2.51 -0.28; Pt(s) -0.87 -4.85 -0.89; Si(s) -3.10 -4.94 0.07"}, "run_times": ["a search for a fragment's poses with the learned potential PET-MAD (105 atoms): 851 s on 16 vCPUs (AMD EPYC).", "relaxations with a learned potential, and not DFT (105 atoms): 15 s on one shared H100.", "rev-vdW-DF2 relaxation of a slab, 3 runs (96 to 105 atoms): 43 to 172 s each on 16 vCPUs (AMD EPYC, Intel Xeon).", "rev-vdW-DF2 single point on a slab, with a search for lower electronic states, 4 runs (96 to 105 atoms): 25 to 1,098 s each on 16 vCPUs (AMD EPYC, Intel Xeon).", "r²SCAN+rVV10 single point on a slab, with a search for lower electronic states, 2 runs (96 to 105 atoms): 137 to 256 s each on 16 vCPUs (AMD EPYC).", "optB88-vdW single point on a slab, with a search for lower electronic states, 2 runs (96 to 105 atoms): 42 to 85 s each on 16 vCPUs (AMD EPYC, Intel Xeon).", "RPBE single point on a slab, with a search for lower electronic states, 2 runs (96 to 105 atoms): 25 to 37 s each on 16 vCPUs (AMD EPYC).", "rev-vdW-DF2 force constants of an adsorbate by finite differences in the DFT code, 2 runs (105 atoms): 728 to 975 s each on 16 vCPUs (Intel Xeon)."]}